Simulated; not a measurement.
{"formula": "La3GdCu2O8", "space_group": "P4mm", "property": "magnetic ground state among collinear orders", "method": {"name": "r²SCAN+U (U = 3 eV on Cu)", "program": "dft", "known_error": "It can choose the wrong order, or give one to a crystal that really has none, and on three antiferromagnets of divalent Cu in our tests, r²SCAN with a U made the strongest coupling 1.3 to 1.9 times the measured one. Its competing phases and elements may have used any of our builds. Put on one zero, their energies agreed within 0.13 meV per atom in nine of ten, but about one magnetic run in fifty ended in another state."}, "notes": ["The moments are spins alone, and a site's is that within a sphere whose radius is about 0.4 of its atom's shortest bond.", "A label such as Cu1 counts that element's sites, in the structure's order.", "In our tests on ten oxides and oxychlorides of divalent Cu, the gap in r²SCAN with a U missed measured ones by 0.4 eV on average, and was from 1.0 too narrow to 0.4 too wide."], "caution": "Some of these results are doubtful; see the notes after them.", "structure": {"cell": {"a": 3.97, "c": 12.412}, "sites": [["La", "1a", 0, 0, 0], ["La", "1a", 0, 0, 0.3018], ["La", "1b", 0.5, 0.5, 0.5097], ["Gd", "1b", 0.5, 0.5, 0.8024], ["Cu", "1a", 0, 0, 0.6631], ["Cu", "1b", 0.5, 0.5, 0.1508], ["O", "2c", 0.5, 0, 0.1505], ["O", "2c", 0.5, 0, 0.4054], ["O", "2c", 0.5, 0, 0.6608], ["O", "2c", 0.5, 0, 0.8959]], "relaxed_in": "r²SCAN+U (U = 3 eV on Cu)", "starting_structure": "a guess, made by putting other elements into another crystal's structure, and relaxing or resizing it with learned potentials"}, "values": {"magnetic_order": "antiferromagnetic", "kind_of_order_is_decided_in_this_method": true, "net_moment_μB_per_formula_unit": 0.0, "site_moments_μB": {"Gd": [6.86, -6.86], "Cu1": [0.56, -0.56], "Cu2": [0.55, -0.55]}, "list_of_orders": [{"order": "the ground state's order (spins opposed in all of the Cu1–Cu1 pairs at 3.97 Å, all of the Cu2–Cu2 pairs at 3.97 Å, half of the Cu1–Cu2 pairs at 6.95 Å, half of the Cu1–Gd pairs at 3.30 Å and none of the Cu2–Gd pairs at 4.32 Å)", "energy_meV_per_magnetic_atom": -101}, {"order": "spins opposed in all of the Cu1–Cu1 pairs at 3.97 Å, all of the Cu2–Cu2 pairs at 3.97 Å, half of the Cu1–Cu2 pairs at 6.95 Å, half of the Cu1–Gd pairs at 3.30 Å and all of the Cu2–Gd pairs at 4.32 Å", "energy_meV_per_magnetic_atom": -101}, {"order": "spins opposed in half of the Cu1–Cu1 pairs at 3.97 Å, half of the Cu2–Cu2 pairs at 3.97 Å, half of the Cu1–Cu2 pairs at 6.95 Å, half of the Cu1–Gd pairs at 3.30 Å and none of the Cu2–Gd pairs at 4.32 Å", "energy_meV_per_magnetic_atom": -36}, {"order": "Cu opposed to Gd (spins opposed in none of the Cu1–Cu1 pairs at 3.97 Å, none of the Cu2–Cu2 pairs at 3.97 Å, none of the Cu1–Cu2 pairs at 6.95 Å, all of the Cu1–Gd pairs at 3.30 Å and all of the Cu2–Gd pairs at 4.32 Å) (0.4 μB on Cu)", "energy_meV_per_magnetic_atom": -0.9}, {"order": "parallel spins (0.4 μB on Cu)", "energy_meV_per_magnetic_atom": 0}]}, "ground_state": {"method": "r²SCAN+U", "program": "dft", "energy_above_hull_meV_per_atom": 7}, "notes_on_the_results": {"notes": ["By their coarse meshes of k-points, the list's energies can be several meV off.", "Cu spins are opposed in all of the Cu1–Cu1 pairs at 3.97 Å and in all of the Cu2–Cu2 pairs at 3.97 Å. Gd spins are opposed in all of the Gd–Gd pairs at 3.97 Å and in none at 5.61 Å. The spins form alternating (110) layers, 2.8 Å apart. The pairs of Cu spins that O bridges at over 140° are Cu–O–Cu at 3.97 Å (178 to 180°), all opposed.", "This is the lowest state found from 13 collinear starts. The list's distances and energies, per Gd or Cu atom, are from rougher runs with fewer k-points, on the structure relaxed from parallel spins. With the two compared states relaxed and with the full k-points, this state lies 104 meV per Gd or Cu atom below parallel spins. The list leaves out further states, from −36 up. In the list, the states at −36, −0.9 and 0 are metals.", "The electrons with a U may settle in several states, and this is the lowest that a search found in this cell."]}}